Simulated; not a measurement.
{"formula": "La2CuSn2", "space_group": "C2/m", "property": "altermagnetism and spin splitting", "method": {"name": "r²SCAN", "program": "dft", "known_error": "Its classing of a given order agreed with a second analysis for all 137 antiferromagnets in our tests, so it is as sure as the calculated order and structure."}, "notes": ["These values belong to the calculated collinear order, which may well not be the real one, and another order would have others.", "In the calculated order, spins are parallel out to 7.78 Å, and opposed in all of the La2–La2 pairs at 8.47 Å and in none at 8.59 Å. An element's sites are numbered as they come in the structure. The real crystal's pattern can be another.", "The values leave out spin–orbit coupling.", "The remaining notes are on the crystal's structure and ground state.", "r²SCAN can give a metal moments that are too large, or that the real one lacks, and can choose the wrong order."], "caution": "The crystal's structure or ground state is in some doubt; see the notes after the results.", "structure": {"cell": {"a": 11.547, "b": 4.695, "c": 11.443, "beta": 118.57}, "sites": [["La", "4i", 0.0112, 0, 0.3337], ["La", "4i", 0.1879, 0, 0.1032], ["Cu", "4i", 0.2774, 0, 0.6465], ["Sn", "4i", 0.3476, 0, 0.4364], ["Sn", "4i", 0.4897, 0, 0.1256]], "relaxed_in": "r²SCAN", "starting_structure": "a calculated one from the Alexandria database"}, "values": {"is_altermagnet": false, "largest_spin_moment_within_a_sphere_μB": 0.24}, "ground_state": {"method": "r²SCAN", "program": "dft", "energy_above_hull_meV_per_atom": 37, "magnetic_order": "antiferromagnetic", "kind_of_order_is_decided_in_this_method": false}, "notes_on_the_results": {"notes": ["It isn't an altermagnet, since a translation takes one spin's atoms to the other's, which makes the two spins' bands the same at every k-point. None of the orders that were searched is one.", "The remaining notes are on the crystal's structure and ground state.", "The magnetic order is undecided, since the lowest states are too close to rank with confidence."]}}